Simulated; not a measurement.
{"formula": "Cr2RhPt9", "space_group": "P4/mmm", "property": "relaxed structure and formation energy", "method": {"name": "r²SCAN", "program": "dft", "known_error": "On magnetic metals in our tests, it missed measured formation enthalpies by 0.08 eV per atom and volumes by 2% on average. Its competing phases and elements may have used any of our builds. Put on one zero, their energies agreed within 0.13 meV per atom in nine of ten, but about one magnetic run in fifty ended in another state."}, "notes": ["A learned potential took the relaxation's first steps, and DFT finished it. No distortion of lower symmetry was looked for, except any that an order of spins or orbitals brings, so the crystal may be unstable against one.", "The values with spin–orbit coupling rest on a further run, with no atom moved and the spins started along c. All the others leave it out.", "The hull is built from a list of measured and predicted phases of these elements, in the same method. Most of those were relaxed by a learned potential and then loosely by DFT, which in a few left the potential's cell as it was.", "In our tests the cohesive energies of 22 transition metals missed by 0.4 eV per atom on average, and a compound carries its elements' errors in proportion.", "The states at the Fermi level are averaged over about 0.1 eV.", "A label such as Pt1 counts that element's sites, in the structure's order.", "The formation energy is relative to antiferromagnetic bcc Cr, fcc Rh and fcc Pt.", "Our list of phases has no other structure of this formula, so none was compared.", "r²SCAN puts the magnetic metals Cr, Fe and Co too low in energy beside many of their compounds, so one that has been made can seem unstable, most of all where that element is among its competing phases. In our tests, the formation energies of CoSb, Co₂P, Zr₂Co, HfCo₂, FeGe, FeSi and Cr₃Si lay about 0.1 to 0.2 eV per atom above measured ones, but those of Pt's alloys with Cr or Fe (CrPt₃, FePt, FePt₃ and Fe₃Pt) lay about as far below.", "The magnetic orders were compared without spin–orbit coupling, which is strong on Rh, and can change which is lowest.", "r²SCAN can give a metal moments that are too large, or that the real one lacks, and can choose the wrong order."], "values": {"formation_energy_eV_per_atom": -0.231, "energy_above_hull_meV_per_atom": 6, "cohesive_energy_eV_per_atom": 5.53, "band_gap_eV": 0.0, "states_at_fermi_level_per_eV_per_atom": 1.28, "unenhanced_sommerfeld_coefficient_mJ_per_K2_per_mol_of_atoms": 3.01, "density_g_per_cm3": 18.25, "volume_Å3_per_atom": 14.88, "magnetic_order": "antiferromagnetic", "kind_of_order_is_decided_in_this_method": true, "net_moment_μB_per_formula_unit": 0.0, "formation_energy_with_spin_orbit_eV_per_atom": -0.221, "band_gap_with_spin_orbit_eV": 0.0, "states_at_fermi_level_with_spin_orbit_per_eV_per_atom": 1.26, "dimensions_of_bonding": 3, "is_polar": false, "nearest_neighbours_Å": {"Cr–Pt": 2.73, "Pt–Pt": 2.75, "Rh–Pt": 2.76}, "neighbours": {"Cr": "12 Pt (4 at 2.73, 4 at 2.76 and 4 at 2.77 Å) [cuboctahedron]", "Rh": "12 Pt (4 at 2.76 and 8 at 2.78 Å) [cuboctahedron]", "Pt1": "4 Rh at 2.76 Å and 8 Pt at 2.78 Å [cuboctahedron]", "Pt2": "8 Pt (4 at 2.75 and 4 at 2.76 Å) and 4 Cr at 2.77 Å [cuboctahedron]", "Pt3": "8 Pt at 2.75 Å and 4 Cr at 2.76 Å [cuboctahedron]", "Pt4": "2 Cr at 2.73 Å, 8 Pt (2 at 2.75, 4 at 2.76 and 2 at 2.78 Å) and 2 Rh at 2.78 Å [cuboctahedron]"}, "shortest_distances_of_other_pairs_Å": {"Cr–Cr": 3.9, "Rh–Rh": 3.9, "Cr–Rh": 3.9}, "lowest_mixture_of_other_formulas": [{"formula": "CrPt5", "space_group": "Cmmm", "share_of_atoms": 0.667, "formation_energy_eV_per_atom": -0.239, "structure_is_from": "Alexandria"}, {"formula": "CrPt3", "space_group": "Pm-3m", "share_of_atoms": 0.222, "formation_energy_eV_per_atom": -0.334, "structure_is_from": "the Materials Project"}, {"formula": "Rh3Pt", "space_group": "I4/mmm", "share_of_atoms": 0.111, "formation_energy_eV_per_atom": -0.023, "structure_is_from": "the Materials Project"}], "energy_above_that_mixture_meV_per_atom": 6}, "structure": {"cell": {"a": 3.899, "c": 11.751}, "sites": [["Cr", "2g", 0, 0, 0.3321], ["Rh", "1a", 0, 0, 0], ["Pt", "1c", 0.5, 0.5, 0], ["Pt", "2e", 0, 0.5, 0.5], ["Pt", "2h", 0.5, 0.5, 0.3346], ["Pt", "4i", 0, 0.5, 0.169]], "relaxed_in": "r²SCAN", "before_relaxation": {"source": "a calculated one from the Alexandria database", "space_group": "P4/mmm", "cell": {"a": 3.921, "c": 11.801}, "sites": [["Cr", "2g", 0, 0, 0.3327], ["Rh", "1a", 0, 0, 0], ["Pt", "1c", 0.5, 0.5, 0], ["Pt", "2e", 0, 0.5, 0.5], ["Pt", "2h", 0.5, 0.5, 0.3352], ["Pt", "4i", 0, 0.5, 0.1706]]}}, "run_times": {"relaxation_and_ground_state": ["The learned potential PET-OMat, first guess at the structure, which DFT may not use (12 atoms): 11 s on 4 vCPUs (AMD EPYC).", "r²SCAN single point, 2 runs (12 atoms, spin-polarised): 34 s (50 k-points) and 51 s (243 k-points, light settings) on 4 vCPUs (AMD EPYC).", "r²SCAN single point, 2 runs (24 atoms, 243 k-points, spin-polarised): 13 to 16 min each on 16 vCPUs (AMD EPYC).", "r²SCAN relaxation, 5 runs (spin-polarised): from 15 s (12 atoms, 200 k-points, 5 steps) to 51 s (24 atoms, 120 k-points, 5 steps) on 16 vCPUs, summing to 2.4 min.", "r²SCAN single point, 5 runs (12 atoms, spin-polarised, light settings): from 20 s to 31 s (both of those: 243 k-points) on 4 vCPUs (AMD EPYC), summing to 1.9 min.", "r²SCAN single point, 12 runs (spin-polarised): from 13 s (24 atoms, 100 k-points, light settings) to 37 s (24 atoms, 128 k-points, light settings) on 16 vCPUs (AMD EPYC), summing to 4.1 min.", "r²SCAN relaxation (24 atoms, 100 k-points, spin-polarised, 4 steps): 11 min on 16 vCPUs (AMD EPYC).", "r²SCAN single point with band energies (24 atoms, 243 k-points, bands at 65 k-points, spin-polarised): 53 s on 16 vCPUs (AMD EPYC).", "r²SCAN single point with density of states (24 atoms, 64 k-points, 512-point k-mesh for the density of states, spin-polarised): 32 s on 16 vCPUs (AMD EPYC).", "r²SCAN+SOC single point with density of states (24 atoms, 64 k-points, 512-point k-mesh for the density of states): 2.3 min on 16 vCPUs (AMD EPYC).", "Together these used 14 vCPU-hours."]}}